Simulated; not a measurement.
{"formula": "CaPt2ZnGa", "space_group": "I-4m2", "property": "orbital make-up of the electronic states", "method": {"name": "r²SCAN, with Löwdin's projections of the states", "program": "our DFT code", "known_error": "In our tests on 61 crystals, our DFT code and VASP agreed within 0.05 eV on a centre and 1 point on a share nine times in ten, but another choice of orbitals often changes a share by 10 to 60% of itself, and typically moves a centre by 0.1 eV, or by 0.3 for an early metal's d and 0.7 for a metal's p."}, "notes": ["Our DFT code projects the states on free atoms' orbitals, made orthogonal by Löwdin's method, and our own script averages over energy, so counts and shares are approximate.", "A shell's centre is the mean energy of the middle 80% of its filled states, over all its element's atoms, and its marks are the means around their 10% and 90% points. Its count includes its share of the bonds, so a formally empty shell has one too.", "In our tests against measurement (in arXiv:1505.05245 and arXiv:2007.11150), r²SCAN put the d states of Zn and Cd 1.6 to 3.2 eV too high.", "Energies are from the Fermi level, and states are counted down to −12 eV, or −17 for Zn 3d, Ga 4s and Ga 4p. A shell may have gaps between its marks, so its centre is a mean and needn't be a level. Weight in a distant band can pull a mark far out, and the centre too.", "Densities of states are of both spins, and are converged to about 5%, except beside narrow peaks and in dips. Those at the Fermi level are averaged over about 0.1 eV, so beside a steep edge they take in its tail.", "The rest of the states lies in shells that aren't named, such as most elements' outer s, or in no orbital, as between the atoms. Most metals' empty p shells aren't projected on, so their neighbours' counts and shares take in part of that weight.", "The empty d shell of Ca is projected on for the shares, and not for the counts.", "The d shell of Ca is wide enough to take in part of the neighbours' states, so its weight at the Fermi level can be too high.", "These states are calculated without spin–orbit coupling, which would split Pt 5d."], "structure": {"cell": {"a": 4.05, "c": 11.416}, "sites": [["Ca", "2a", 0, 0, 0], ["Pt", "4e", 0, 0, 0.3845], ["Zn", "2c", 0, 0.5, 0.25], ["Ga", "2d", 0, 0.5, 0.75]], "relaxed_in": "r²SCAN", "starting_structure": "a calculated one from the Alexandria database"}, "values": {"filled_shells": {"Pt 5d": {"electrons_per_atom": 9.2, "centre_eV": -3.41, "lower_mark_eV": -5.1, "upper_mark_eV": -2.0}, "Zn 3d": {"electrons_per_atom": 10.0, "centre_eV": -7.38, "lower_mark_eV": -7.5, "upper_mark_eV": -6.6}, "Ga 4s": {"electrons_per_atom": 1.4, "centre_eV": -6.8, "lower_mark_eV": -9.2, "upper_mark_eV": -1.4}, "Ga 4p": {"electrons_per_atom": 2.5, "centre_eV": -3.83, "lower_mark_eV": -7.0, "upper_mark_eV": -0.5}}, "states_at_the_fermi_level_per_eV_per_atom": 0.36, "mean_states_per_eV_per_atom_in_ranges_from_the_fermi_level": {"−1.5 to 0 eV": 0.33, "−0.3 to 0 eV": 0.38, "0 to 0.3 eV": 0.36, "0 to 1.5 eV": 0.42}, "shares_at_the_fermi_level_percent": {"Ga 4p": 27, "Pt 5d": 26, "Ca 3d": 13, "Ga 4s": 5, "Zn 3d": 1, "the rest": 28}, "states_at_the_fermi_level_per_eV_per_atom_of_its_element": {"Ca 3d": 0.23, "Pt 5d": 0.24, "Zn 3d": 0.01, "Ga 4s": 0.085, "Ga 4p": 0.49}}, "ground_state": {"method": "r²SCAN", "program": "our DFT code", "energy_above_hull_meV_per_atom": 49, "magnetic_order": "none"}, "notes_on_the_results": {"notes": ["Within 1.5 eV of the Fermi level the density of states, per eV and atom and averaged over about 0.1 eV, is highest (0.46) at the upper end of that range. Within 1.5 eV of the Fermi level it is lowest (0.24) at −1.40 eV."]}, "run_times": {"this_property": ["Our DFT code, r²SCAN single point with density of states, 2 runs (5 atoms, 9×9×9 k-mesh, 17×17×17 k-mesh for the density of states): 52 to 53 s each on 4 vCPUs (AMD EPYC).", "Of these, the runs added for the analysis of the shells (methods run: r²SCAN) used 3.5 vCPU-minutes.", "Of these, the runs added for the analysis of the Fermi level (methods run: r²SCAN) used 3.5 vCPU-minutes.", "A calculation may also rest on runs that weren't added for it."]}}